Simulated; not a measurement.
{"formula": "MgTiRhIn", "space_group": "P4mm", "property": "electric field gradients and quadrupole couplings", "method": {"name": "r²SCAN", "program": "dft", "known_error": "In our tests on 74 crystals, none a known magnet or with a U, 83 quadrupole couplings lay typically 10% from the measured ones, but small ones can be far off, and in four salts with nearly degenerate d orbitals Fe's Mössbauer splittings were mostly 1.6 to 3 times too large."}, "notes": ["The gradients are for atoms at rest. Vzz is the tensor's principal value of largest size. A coupling is the size of eQVzz/h, for the isotope's tabulated quadrupole moment Q (Stone, IAEA, INDC(NDS)-0833, 2021).", "Spin–orbit coupling is left out, which can move the gradients at and beside In. In our tests it moved some heavy elements' by next to nothing, and Bi's in Bi₂Se₃ by over half.", "The gradients are those of the magnetic state, whose order, uneven filling of the orbitals or slight distortion can give a site a gradient or an asymmetry that the structure's symmetry forbids. Where it makes a site's atoms differ, the largest is given. An NQR line leaves out the hyperfine field of that order, which would split it."], "caution": "Some of these results are doubtful; see the notes after them.", "structure": {"cell": {"a": 3.066, "c": 7.531}, "sites": [["Mg", "1a", 0, 0, 0], ["Ti", "1a", 0, 0, 0.4179], ["Rh", "1b", 0.5, 0.5, 0.2279], ["In", "1b", 0.5, 0.5, 0.6931]], "relaxed_in": "r²SCAN", "starting_structure": "a calculated one from the Alexandria database"}, "values": {"sites": {"Mg": {"Vzz_1e21_V_per_m2": 0.36, "asymmetry": 0.0, "isotope": "25Mg", "quadrupole_coupling_size_MHz": 1.73, "highest_NQR_line_MHz": 0.518}, "Ti": {"Vzz_1e21_V_per_m2": 2.47, "asymmetry": 0.0, "isotope": "49Ti", "quadrupole_coupling_size_MHz": 14.8, "highest_NQR_line_MHz": 3.16}, "Rh": {"Vzz_1e21_V_per_m2": -0.57, "asymmetry": 0.0}, "In": {"Vzz_1e21_V_per_m2": -0.32, "asymmetry": 0.0, "Vzz_axis": "along c", "isotope": "115In", "quadrupole_coupling_size_MHz": 5.97, "highest_NQR_line_MHz": 0.996}}}, "ground_state": {"method": "r²SCAN", "program": "dft", "energy_above_hull_meV_per_atom": 17, "magnetic_order": "antiferromagnetic", "kind_of_order_is_decided_in_this_method": false}, "notes_on_the_results": {"notes": ["By Löwdin's projections, In's p orbital along the axis of Vzz holds 1.06 electrons, and the two across it 0.83 each on average. These counts move charge from anions to cations, so they compare only between sites with like neighbours, and to about 0.03 electron. In our tests such counts followed large changes of a gradient, but not always those of about 10%.", "At Mg, Ti and Rh, a coarser mesh of k-points may change the gradient by up to a quarter, or by 0.04 × 10²¹ V/m² where it is small.", "The remaining notes are on the crystal's structure and ground state.", "The magnetic order is undecided, since the lowest states are too close to rank with confidence. DFT often gives a metal weak moments that the real one lacks, so this one's may not be real."]}, "run_times": {"this_property": ["r²SCAN single point with electric field gradients, 2 runs (8 atoms, spin-polarised): 35 s (1,350 k-points) and 59 s (2,888 k-points) on 16 vCPUs (AMD EPYC).", "r²SCAN single point (8 atoms, 1,452 k-points, spin-polarised): 42 s on 16 vCPUs (AMD EPYC).", "Together these used 36 vCPU-minutes."]}}